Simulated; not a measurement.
{"formula": "Ag5CdCl12", "space_group": "P-1", "property": "Bader charges", "method": {"name": "r²SCAN+rVV10, with Bader's analysis of the density", "program": "our DFT code", "known_error": "In our tests on over 100 crystals, our DFT code's and VASP's mean charges of an element differed by 0.01 e in the median, and by about 0.3 e at most, in perchlorates, where our DFT code's match a calculation with all the electrons."}, "notes": ["Sites are numbered by element in the order of the structure's list, and are given only where an element's atoms differ by 0.05 e or more.", "A Bader charge is not an oxidation state: in a salt it's usually smaller, and in an alloy it also counts how the atoms share the space.", "Our own script averages the atoms' charges, and gives any maximum of the density on a bond between two like atoms of a non-metal or metalloid to those atoms.", "The remaining notes are on the crystal's structure and ground state.", "Without a U, the gap in r²SCAN+rVV10 of a compound with moments on an open d shell can be several times too narrow.", "r²SCAN+rVV10 can choose the wrong magnetic order, or give one to a crystal that really has none."], "caution": "The crystal's structure or ground state is in some doubt; see the notes after the results.", "values": {"mean_charges_e": {"Ag": 0.84, "Cd": 1.21, "Cl": -0.45}, "charges_of_unlike_sites_e": {"Cl1": -0.41, "Cl2": -0.45, "Cl3": -0.5, "Cl4": -0.42, "Cl5": -0.43, "Cl6": -0.5}, "mean_basin_volumes_Å3": {"Ag": 17.0, "Cd": 15.9, "Cl": 27.7}}, "structure": {"cell": {"a": 6.458, "b": 6.444, "c": 11.622, "alpha": 85.48, "beta": 101.15, "gamma": 113.9}, "sites": [["Ag", "1a", 0, 0, 0], ["Ag", "2i", 0.1668, 0.3333, 0.5], ["Ag", "2i", 0.3331, 0.6683, 0.002], ["Cd", "1f", 0.5, 0, 0.5], ["Cl", "2i", 0.0031, 0.7105, 0.8736], ["Cl", "2i", 0.1094, 0.6511, 0.3811], ["Cl", "2i", 0.2383, 0.0404, 0.6294], ["Cl", "2i", 0.3339, 0.9572, 0.1283], ["Cl", "2i", 0.3316, 0.3787, 0.8749], ["Cl", "2i", 0.4152, 0.3084, 0.3707]], "relaxed_in": "r²SCAN+rVV10", "starting_structure": "a calculated one from the Alexandria database"}, "ground_state": {"method": "r²SCAN+rVV10", "program": "our DFT code", "energy_above_hull_meV_per_atom": 16, "magnetic_order": "antiferromagnetic"}, "notes_on_the_results": {"notes": ["The remaining notes are on the crystal's structure and ground state.", "A non-collinear magnetic order, of which none was calculated, is likely to be lower."]}, "run_times": {"this_property": ["Our DFT code, r²SCAN+rVV10 single point with Bader charges (36 atoms, 54 k-points, spin-polarised): 1.8 min on 16 vCPUs (Intel Xeon)."]}}